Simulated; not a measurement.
{"formula": "SiP2O7", "space_group": "Pa-3", "property": "the electronic and static permittivities, Born charges and optical vibrations at Γ", "method": {"name": "the dielectric response, starting from the crystal as relaxed in PBE0", "program": "our DFT code", "run_in": "PBE0", "as_run": ["Our DFT code calculated the response to a field and the vibrations at Γ by perturbation theory in PBE0, for the relaxed crystal."], "by_quantity": ["birefringence: PBE0, of the electrons alone, at long wavelengths; in size", "refractive index: PBE0, of the electrons alone, at long wavelengths"], "in_general": "Perturbation theory gives the electronic permittivity and, except in most magnets, the Born charges. Where it can't take the ground state's functional, another stands in. Harmonic vibrations give the ions' part. Against measurements, r²SCAN's electronic permittivity was typically 5% off (HSE06's 2%), at worst 31% high or 66% low, and the top frequency 3%. Across 120 crystals, r²SCAN's static permittivity was typically 4% off below 20, and 21% above. Our DFT code gives the electrons' response and force constants. A repeat uses VASP. Our own scripts take slopes where runs give only forces or Berry phases, impose symmetry and sum rules, find the modes, and apply Gonze and Lee's formulas.", "caveats": ["This is the small average cell, with straight P–O–P links. The real cubic crystal has a cell 27 times as large, in which most are bent."]}, "notes": ["Our DFT code calculated the response to a field and the vibrations at Γ by perturbation theory in PBE0, for the relaxed crystal."], "structure": {"cell": {"a": 7.67}, "sites": [["Si", "4a", 0, 0, 0], ["P", "8c", 0.3812, 0.3812, 0.3812], ["O", "4b", 0.5, 0.5, 0.5], ["O", "24d", 0.0609, 0.6957, 0.4002]], "relaxed_in": "PBE0", "starting_structure": "a calculated one from the Materials Project"}, "values": {"electronic_permittivity": 2.51, "static_permittivity": 6.4, "refractive_index": 1.585, "birefringence": 0, "lowest_optical_vibration_at_Γ_in_cm⁻¹": 99, "highest_vibration_at_Γ_without_the_longitudinal_shift_in_cm⁻¹": 1378, "highest_vibration_at_Γ_with_the_longitudinal_shift_in_cm⁻¹": 1378}, "notes_on_the_results": {"notes": ["Electronic permittivity ε∞, with the ions held: 2.51. Well below the gap and above the vibrations, the mean gives a refractive index of 1.585.", "Born charges in e, as means over directions: Si +4.58, P +3.96, O1 −1.92 (principal values −3.92, −0.92 and −0.92), O2 −1.76 (principal values −3.08, −1.13 and −1.08).", "Static permittivity, with the ions free and the cell held: 6.39. Of the 3.88 that the ions add to the mean, 1.48 comes from the vibration at 443 cm⁻¹ (kinetic energy 58% O and 36% Si), 1.37 from that at 452 cm⁻¹ (64% O, 21% Si and 15% P) and 0.43 from that at 1214 cm⁻¹ (65% O and 34% P). The polar vibrations' mean frequency, weighted by what each adds and taken over inverse squares, is 442 cm⁻¹. That leaves out those under 142 cm⁻¹, which together add only 0.04.", "Optical vibrations at Γ, without the longitudinal shift, run from 99 to 1378 cm⁻¹, and number 117. The lowest one's kinetic energy is 84% O, and the highest one's 69% O and 31% P. With the field that a long polar wave brings, the polar vibrations reach 1364 cm⁻¹ at most, so the highest frequency is still the 1378 of one that isn't polar."]}, "run_times": {"this_calculation": ["Our DFT code, PBE0 DFPT Γ-point phonons with their ground state (40 atoms, 3×3×3 k-mesh): 20 min on 32 vCPUs (AMD EPYC).", "Our DFT code, PBE0 single point (40 atoms, 2×2×2 k-mesh): 9 s on 16 vCPUs (AMD EPYC).", "Our DFT code, PBE0 DFPT permittivity and Born charges with their ground state (40 atoms, 2×2×2 k-mesh): 3.8 min on 16 vCPUs (Intel Xeon).", "Together these used 11 vCPU-hours."]}}